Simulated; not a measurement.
{"formula": "Tl2ZrS3", "space_group": "P2_1/m", "property": "quasiparticle band gap", "method": {"name": "G₀W₀ from r²SCAN, without phonons or spin–orbit coupling, but for the values that name the coupling", "program": "dft", "known_error": "In our tests on nine simple compounds of Tl, Pb or Bi, G₀W₀ from r²SCAN was 0.3 eV too wide on average with spin–orbit coupling."}, "notes": ["For the gap with spin–orbit coupling, each band edge is moved as the coupling moves it in r²SCAN.", "The DFT code gives the quasiparticle levels, and our own scripts extrapolate them in plane waves and k-points and interpolate them onto a denser mesh of k-points.", "Coordinates of k are in the reciprocal axes of the conventional cell."], "values": {"band_gap_eV": 1.7, "gap_type": "direct, or nearly so", "valence_top_at": "zone-boundary point k = (0.5, 0, −0.5)", "conduction_bottom_at": "zone-boundary point k = (0.5, 0, −0.5)", "least_direct_gap_eV": 1.7, "numerical_error_eV": 0.06, "quasiparticle_weight_at_valence_top": 0.76, "quasiparticle_weight_at_conduction_bottom": 0.75, "gap_between_the_same_states_in_r²SCAN_eV": 1.04, "gap_between_the_same_states_with_bare_exchange_eV": 7.3, "band_gap_with_spin_orbit_eV": 1.69, "least_direct_gap_with_spin_orbit_eV": 1.69}, "structure": {"cell": {"a": 7.897, "b": 3.77, "c": 10.273, "beta": 97.35}, "sites": [["Tl", "2e", 0.0628, 0.25, 0.1609], ["Tl", "2e", 0.7508, 0.25, 0.5032], ["Zr", "2e", 0.4118, 0.25, 0.8353], ["S", "2e", 0.1358, 0.25, 0.6916], ["S", "2e", 0.456, 0.25, 0.2873], ["S", "2e", 0.6896, 0.25, 0.0154]], "relaxed_in": "r²SCAN+rVV10", "starting_structure": "a measured one from the Crystallography Open Database"}, "ground_state": {"method": "r²SCAN+rVV10", "program": "dft", "energy_above_hull_meV_per_atom": 0, "band_gap_eV": 1.02, "band_gap_with_spin_orbit_eV": 1.01, "magnetic_order": "none"}, "notes_on_the_results": {"notes": ["G₀W₀ starts from r²SCAN without rVV10, whose gap on this structure is 1.04 eV.", "Other k-points, in another valley or along a flat band, lie so near an edge in energy that whether the gap is direct is too close to tell. Taken at face value, the conduction band is about as high at the zone-boundary point k = (0.5, 0.5, −0.5) as at the zone-boundary point k = (0.5, 0, −0.5).", "On 18 k-points, with the screening and the empty bands cut off at 100 eV, G₀W₀'s gap is an unconverged 1.60 eV. Extrapolating the mesh, from 8 and 18 points, changes that by +0.02 eV. Extrapolating the basis, by runs with harder PAW files and cutoffs of up to 260 eV on a coarser mesh, and by a remainder that is fitted to higher cutoffs in small cells, changes it by +0.07 eV. The numerical error is about ±0.06 eV, mostly from the basis.", "Spin–orbit coupling changes r²SCAN's gap by under 0.02 eV."]}, "run_times": {"this_property": ["G₀W₀@r²SCAN quasiparticle energies with their ground state, 4 runs (12 atoms): from 11 s (2 k-points, 745 bands, 100 eV screening cutoff) to 32 s (2 k-points, 1,532 bands, 165 eV screening cutoff) on 4 vCPUs, summing to 76 s.", "G₀W₀@r²SCAN quasiparticle energies with their ground state, 2 runs (12 atoms): 12 s (18 k-points, 745 bands, 100 eV screening cutoff) and 44 s (2 k-points, 2,960 bands, 260 eV screening cutoff) on 16 vCPUs (AMD EPYC).", "r²SCAN+rVV10 single point with band energies, 2 runs (12 atoms, 30 k-points): 6 s (bands at 7 k-points) and 7 s (bands at 1 k-point) on 4 vCPUs.", "r²SCAN single point, 2 runs (12 atoms): 7 s (30 k-points) and 14 s (120 k-points) on 4 vCPUs (AMD EPYC).", "r²SCAN single point with band energies (12 atoms, 30 k-points, bands at 87 k-points): 9 s on 16 vCPUs (AMD EPYC).", "r²SCAN single point with band energies (12 atoms, 30 k-points, bands at 33 k-points): 13 s on 4 vCPUs (AMD EPYC).", "r²SCAN+SOC single point with band energies (12 atoms, 30 k-points, with a search for the band edges over many further k-points): 12 s on 16 vCPUs (AMD EPYC).", "r²SCAN single point with band energies (12 atoms, 30 k-points, bands at 1 k-point): 5 s on 4 vCPUs (AMD EPYC).", "Together these used 29 vCPU-minutes."]}}